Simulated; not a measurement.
{"film": "amorphous silicon oxycarbide with 9% C and no H", "guest": "Li", "charge": "+1", "method": "Plane-wave PAW DFT in our DFT code, at Γ, in fixed periodic cells with one added atom of the guest. Many starts were proposed by a learned potential, and r²SCAN found every structure here, with a cutoff of 330 eV, coarse grids and a held total spin. Energies are single points at those structures, with a free spin and the program's search for lower electronic states, in r²SCAN, r²SCAN+rVV10 and PBEsol at 570 eV, and in HSE06 and DD-PBE0 at 510 eV. (The cutoffs are smooth, and the program's warnings quote their upper ends, 10% higher.) Another method may prefer another site, spin or path than r²SCAN's. DD-PBE0 is PBE0 with 1/ε∞ of exact exchange, here 0.39. A full shell with a wide gap was tested for a magnetic state only in r²SCAN. There is no spin–orbit coupling, and no thermal or zero-point term. A cell's highest filled and lowest empty Kohn–Sham levels are given where they lie at the guest, shifted for its images, which can put them outside the gap.", "cells": "The film is modelled by 5 periodic cells, with no surface, which were chosen from 12 for a low energy and a wide gap. Each was built from chosen groups, with no dangling bond, by Wooten, Winer and Weaire's bond switching on our own rough springs, at a chosen 2.3 g/cm³, so its chemistry is assumed, and a deposited film has more defects. The learned potential PET-MAD-S 1.6 then relaxed each, with or without a brief anneal, and kept whichever of 50 or more local disturbances lowered it, and r²SCAN+rVV10 relaxed it to zero stress. This record uses 3 of them.", "check_against_measurements": "This film and charge haven't been checked. In the method's main check, which it missed, singly charged ions' barriers in SiO₂ and As₂Se₃ were about a quarter too low. Six looser comparisons were from 56% too low to 31% too high, and four disputed or doubtful measurements were missed by factors of 2 to 9.", "known_errors": "Cells' barriers scatter by a median 21% of their mean. A missed chain leaves a barrier too high, and a missed site too low. Searched twice as hard from another seed, 11 barriers under 2.8 eV moved by a mean of 7% (37% at worst). Higher ones are usually too high: 11 moved by a mean of 12% (39% at worst), mostly downwards. The RPA, at r²SCAN's structures, differed from 113 full shells' barriers by a mean of 4%, and VASP's r²SCAN from 14 barriers by 1%. In cells four times as large, 9 barriers at charge +1 moved by a mean of 1.4%, and 3 other saddles weren't found again. Real films have rarer and deeper traps, and other defects, than a few small cells do.", "film_alone": {"atoms_in_a_cell": {"Si": 42, "C": 10, "O": 64}, "density_g_per_cm3": 2.38, "r²SCAN_permittivity_at_Γ_as_a_median_of_three_cells": {"static": 4.67, "optical": 2.57}, "gap_at_Γ_eV": {"r²SCAN": 5.34, "r²SCAN+rVV10": 5.29, "PBEsol": 4.69, "HSE06": 6.15, "DD-PBE0": 8.11}}, "definitions": "A cell's barrier is the highest top on the lowest chain of hops found that takes the guest from its lowest site to a site at least 10 Å away, and counts from the lowest site. The search, in r²SCAN, pulled the guest from the low sites in many directions, ran elastic bands between some of them, converged the saddles that mattered, and relaxed to both sides of each. The other methods were run only at the first site and r²SCAN's one or two highest tops, so they can miss their own highest. It's that atom's own barrier, with no field and no other defect. The charge is the whole cell's, and the barrier has no correction for its images. The film's strain energy is that of its atoms as they stand, with the guest taken away, over the untouched film. Its lasting change compares the last site with the first, each emptied and relaxed. Two of the film's atoms count as bonded up to 0.33 Å over their covalent radii's sum, unless both are Si, Ge, B or P and they share two or more N, O or C neighbours. A bond is listed as broken or made only if their distance also changes by over 0.5 Å, and a metal's contacts with metals, Si or Ge aren't listed.", "this_charge's_mean_energy_over_the_stablest_at_mid-gap_eV": {"r²SCAN": 0.0, "HSE06": 0.0}, "mean_barrier_eV": {"r²SCAN": 0.78, "r²SCAN+rVV10": 0.78, "PBEsol": 0.8, "HSE06": 0.8, "DD-PBE0": 0.84}, "methods_spread_percent_of_r²SCAN's": 8, "methods_agree_on_the_cells'_order": true, "rates": {"about": "log₁₀ of the rate a second of such a move, from each method's mean barrier, with an assumed prefactor of 10¹³ a second, no field, and the film and the charge unchanged. An error of 0.2 eV is 1.5 powers of ten at 400 °C.", "100 °C": {"r²SCAN": 2.5, "r²SCAN+rVV10": 2.5, "PBEsol": 2.2, "HSE06": 2.2, "DD-PBE0": 1.7, "r²SCAN's_slowest_and_fastest_cells": [1.7, 3.3]}, "400 °C": {"r²SCAN": 7.2, "r²SCAN+rVV10": 7.2, "PBEsol": 7.0, "HSE06": 7.0, "DD-PBE0": 6.7, "r²SCAN's_slowest_and_fastest_cells": [6.7, 7.6]}}, "by_cell": {"cell 1": {"search": "79 pulls and 13 bands met 31 sites and 8 converged saddles, in 2,487 force calls, until nothing was left to try.", "barrier_eV": {"r²SCAN": 0.79, "r²SCAN+rVV10": 0.78, "PBEsol": 0.79, "HSE06": 0.8, "DD-PBE0": 0.82, "RPA on r²SCAN's orbitals, at Γ only, with a screening cutoff of 400 eV": 0.8}, "r²SCAN": {"lowest_site": {"film's_bonds_changed": "none", "neighbours_Å": "O 1.96, O 2.05, O 2.18, O 2.25", "guest's_Bader_charge_e": 0.93, "cell's_moment_μB": 0, "film's_strain_energy_eV": 0.39, "atoms_within_3.6_Å_of_the_guest_xyz": "O -1.92 0.36 0.03; O 0.78 1.79 -0.62; O -0.27 -2.16 0.15; O 0.75 0.10 2.12; O -1.36 1.91 -2.01; Si -2.82 -0.49 1.17; Si -2.63 1.36 -1.12; Si 2.25 2.32 -0.11; Si -0.11 2.85 -1.53; Si -0.45 -0.25 3.21; Si 0.20 -2.85 1.58; Si 2.38 0.38 2.23; O -2.13 -1.96 -1.61; O 2.68 1.54 1.19; Si -1.68 -2.90 -0.36; C -2.23 0.25 2.72"}, "highest_top": {"distance_from_the_lowest_site_Å": 2.5, "film's_bonds_changed_since_then": "none", "neighbours_Å": "O 1.93", "guest's_Bader_charge_e": 0.96, "cell's_moment_μB": 0, "film's_strain_energy_eV": 0.3, "atoms_within_3.6_Å_of_the_guest_xyz": "O -0.77 -0.55 1.68; O -2.63 -0.21 0.01; O 1.90 -1.91 -0.90; Si -2.26 -1.18 1.29; O -0.02 -0.83 -2.80; Si -0.33 -1.09 3.19; O -2.10 -2.63 0.55; O 1.24 -1.25 3.05"}, "hops": [{"top_eV": 0.79, "neighbours_at_the_top_Å": "O 1.93", "next_site_eV": 0.27, "neighbours_there_Å": "O 2.03, O 2.04, O 2.06, O 2.14, O 2.33", "guest_moves_Å": 3.7, "film's_largest_move_Å": 0.2}, {"top_eV": 0.54, "neighbours_at_the_top_Å": "O 1.84, O 1.90, O 2.20, O 2.24, O 2.46", "next_site_eV": 0.06, "neighbours_there_Å": "O 1.98, O 2.05, O 2.48", "guest_moves_Å": 4.4, "film's_largest_move_Å": 0.2, "lesser_sites_passed": 1}, {"top_eV": 0.51, "top_is": "a site with next to no barrier beside it", "neighbours_at_the_top_Å": "O 1.95, O 2.09, O 2.25", "next_site_eV": 0.51, "neighbours_there_Å": "O 1.95, O 2.09, O 2.25", "guest_moves_Å": 3.3, "film's_largest_move_Å": 0.2}], "film's_bonds_changed_at_the_end": "none", "lasting_change_in_the_film_eV": 0.0}}, "cell 2": {"search": "189 pulls and 11 bands met 44 sites and 25 converged saddles, in 5,805 force calls, of which the last 3,677 gained little or nothing.", "barrier_eV": {"r²SCAN": 0.72, "r²SCAN+rVV10": 0.71, "PBEsol": 0.71, "HSE06": 0.78, "DD-PBE0": 0.84}, "r²SCAN": {"lowest_site": {"film's_bonds_changed": "none", "neighbours_Å": "O 1.97, O 2.01, O 2.10", "guest's_Bader_charge_e": 0.93, "cell's_moment_μB": 0, "film's_strain_energy_eV": 0.44, "atoms_within_3.6_Å_of_the_guest_xyz": "O 1.19 0.88 1.30; O -0.59 -1.89 0.30; O -2.07 0.10 0.36; Si -2.17 -1.57 0.68; Si 0.49 1.59 2.64; Si 2.80 0.53 1.66; O 3.34 0.06 0.21; Si 0.12 -3.17 1.11; Si -3.22 1.25 0.86"}, "highest_top": {"distance_from_the_lowest_site_Å": 8.9, "film's_bonds_changed_since_then": "none", "neighbours_Å": "O 2.06, O 2.37", "guest's_Bader_charge_e": 0.95, "cell's_moment_μB": 0, "film's_strain_energy_eV": 0.46, "atoms_within_3.6_Å_of_the_guest_xyz": "O 1.18 1.26 -1.13; O 2.23 -0.80 0.03; O -1.25 1.38 1.78; Si 2.60 0.76 -0.41; O -0.69 -0.96 2.78; Si -0.55 0.63 3.06; O 1.02 1.00 3.05; Si 0.92 2.67 -2.01"}, "hops": [{"top_eV": 0.68, "neighbours_at_the_top_Å": "O 1.91", "next_site_eV": 0.36, "neighbours_there_Å": "O 1.93, O 1.94", "guest_moves_Å": 4.3, "film's_largest_move_Å": 0.3, "lesser_sites_passed": 1}, {"top_eV": 0.62, "neighbours_at_the_top_Å": "O 2.10, O 2.22, O 2.38, O 2.43, O 2.53", "next_site_eV": 0.2, "neighbours_there_Å": "O 2.00, O 2.09, O 2.10", "guest_moves_Å": 5.8, "film's_largest_move_Å": 0.3, "lesser_sites_passed": 5}, {"top_eV": 0.72, "neighbours_at_the_top_Å": "O 2.06, O 2.37", "next_site_eV": 0.58, "neighbours_there_Å": "O 2.03, O 2.03, O 2.47", "guest_moves_Å": 3.4, "film's_largest_move_Å": 0.3}], "film's_bonds_changed_at_the_end": "none", "lasting_change_in_the_film_eV": 0.0}}, "cell 3": {"search": "296 pulls and 11 bands met 60 sites and 32 converged saddles, in 7,755 force calls, of which the last 3,688 gained little or nothing.", "barrier_eV": {"r²SCAN": 0.84, "r²SCAN+rVV10": 0.84, "PBEsol": 0.91, "HSE06": 0.84, "DD-PBE0": 0.86}, "r²SCAN": {"lowest_site": {"film's_bonds_changed": {"broken": {"Si–O": 1}, "made": {"Si–O": 2}}, "neighbours_Å": "O 1.86, O 2.01, O 2.03, O 2.05", "guest's_Bader_charge_e": 0.91, "cell's_moment_μB": 0, "film's_strain_energy_eV": 0.83, "atoms_within_3.6_Å_of_the_guest_xyz": "O -0.38 1.14 -1.42; O 1.55 1.29 0.04; O -0.41 0.89 1.78; O -0.98 -1.50 0.98; Si -0.95 -0.54 2.35; O -2.31 -0.43 -1.25; Si 1.21 1.80 -1.61; Si -1.93 1.03 -1.88; O 1.67 0.64 -2.76; Si 2.66 1.76 1.18; Si 0.33 1.99 2.75; O -2.07 2.69 1.02"}, "highest_top": {"distance_from_the_lowest_site_Å": 10.4, "film's_bonds_changed_since_then": {"broken": {"Si–O": 2}, "made": {"Si–O": 1}}, "neighbours_Å": "O 1.87, O 2.18", "guest's_Bader_charge_e": 0.94, "cell's_moment_μB": 0, "film's_strain_energy_eV": 0.43, "atoms_within_3.6_Å_of_the_guest_xyz": "O 0.87 0.29 -1.63; O 1.16 1.83 0.18; O -1.16 2.28 -0.84; O -0.07 -1.95 -1.87; Si 1.93 1.48 -1.28; O 2.13 -1.75 0.65; Si -0.14 2.86 0.28; Si 1.14 -1.06 -2.47; O -2.30 -0.65 -2.30; O -0.87 2.85 1.74; Si -1.64 -2.13 -2.20; O 2.56 -1.58 -1.90; O -3.54 0.34 -0.28"}, "hops": [{"top_eV": 0.65, "neighbours_at_the_top_Å": "O 1.91, O 1.93, O 2.00", "next_site_eV": 0.14, "neighbours_there_Å": "O 1.94, O 1.99, O 2.02, O 2.52", "guest_moves_Å": 1.3, "film's_largest_move_Å": 1.3, "lesser_sites_passed": 1}, {"top_eV": 0.69, "neighbours_at_the_top_Å": "O 2.08, O 2.21", "next_site_eV": 0.34, "neighbours_there_Å": "O 1.96, O 2.12, O 2.19, O 2.44", "guest_moves_Å": 5.8, "film's_largest_move_Å": 0.2, "lesser_sites_passed": 2}, {"top_eV": 0.84, "neighbours_at_the_top_Å": "O 1.87, O 2.18", "next_site_eV": 0.38, "neighbours_there_Å": "O 1.95, O 2.00, O 2.01, O 2.49", "guest_moves_Å": 5.9, "film's_largest_move_Å": 0.2, "lesser_sites_passed": 4}], "film's_bonds_changed_at_the_end": {"broken": {"Si–O": 2}, "made": {"Si–O": 1}}, "lasting_change_in_the_film_eV": -0.32}}}, "run_times": ["further relaxations at one charge, in r²SCAN at the searches' cutoff, in our DFT code, 3 runs (117 atoms): 1,000 to 1,284 s each on 8 vCPUs (AMD EPYC, Intel Xeon).", "a stretch of the search for hops, in r²SCAN at the searches' cutoff, in our DFT code, 8 runs (117 atoms): 2,001 to 7,358 s each on 8 vCPUs (AMD EPYC, Intel Xeon).", "single points in r²SCAN, with the search for lower states, in our DFT code, 7 runs (116 to 117 atoms): 52 to 386 s each on 8 vCPUs (AMD EPYC, Intel Xeon).", "single points in r²SCAN, then r²SCAN+rVV10, then PBEsol, with the search for lower states, in our DFT code, 8 runs (117 atoms): 72 to 240 s each on 8 vCPUs (AMD EPYC, Intel Xeon).", "single points in HSE06, then DD-PBE0, with the search for lower states, in our DFT code, 8 runs (117 atoms): 14 to 25 s each on one H200.", "relaxations of the film with the guest taken out, in r²SCAN at the searches' cutoff, in our DFT code, 3 runs (116 atoms): 159 to 198 s each on 4 vCPUs (AMD EPYC, Intel Xeon).", "single point with r²SCAN, then the RPA, in our DFT code, 2 runs (117 atoms): 44 to 48 s each on one H200.", "bands that could complete a lower chain, in r²SCAN at the searches' cutoff, in our DFT code (117 atoms): 16 s on one H100."]}